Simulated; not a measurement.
{"formula": "WMoS4", "space_group": "P-6m2", "property": "point defect", "of": {"defect": "W on Mo's site"}, "method": {"name": "DD-RSH-CAM supercell at one k-point, with the atoms held where r²SCAN+rVV10 left them after a search in PBEsol, and corrected for its size", "program": "VASP 6.6.1, with our DFT code for the band gap and the permittivities, and pydefect 0.10.1 for the correction", "known_error": "This sort of defect wasn't checked systematically, but donors' levels deeper than 0.1 eV were 0.4 eV from measured ones on average, and anion vacancies' 0.2 eV."}, "notes": ["Charges from +2 to −2 were calculated, in a supercell of 54 atoms whose images lie 9.5 Å apart. There, at one mean-value k-point, away from Γ, VASP relaxed 13 defect structures with PBEsol, and then, with r²SCAN+rVV10, the best at each charge that the defect held. A relaxation stops, often at its first step in the second functional, once it is predicted to gain under 4 meV more in the first or 8 meV in the second, and that gain is counted. One that runs out of steps may have up to 50 meV left. The size correction (after Kumagai and Oba) uses a static permittivity of 5.6 to 14.1 by axis.", "Where W has a partly filled d or f shell, its levels are less sure, since its structures and spins are r²SCAN's, and a hybrid too can misplace such a shell.", "An electron that might trap itself beside it wasn't sought. Only the nearest neighbours are listed, so longer bonds may be left out."], "caution": "The crystal's structure or ground state is in some doubt; see the notes after the results.", "values": {"host_band_gap_eV": 1.42, "stable_charges": [0], "transition_levels": []}, "structure": {"cell": {"a": 3.171, "c": 12.464}, "sites": [["W", "1a", 0, 0, 0], ["Mo", "1d", "1/3", "2/3", 0.5], ["S", "2g", 0, 0, 0.3751], ["S", "2h", "1/3", "2/3", 0.1253]], "relaxed_in": "r²SCAN+rVV10", "starting_structure": "a calculated one from the Alexandria database"}, "ground_state": {"method": "r²SCAN+rVV10", "program": "our DFT code", "energy_above_hull_meV_per_atom": 0, "magnetic_order": "none"}, "notes_on_the_results": {"notes": ["VASP then ran DD-RSH-CAM on one of the defect's structures and on the perfect cell, with the atoms held. Those are the states that were stable in r²SCAN or might become so, and the hybrid hasn't tested any other charge. The valence-band top is the perfect cell's highest level, moved by r²SCAN's step from its k-point to the true top, and the gap of 1.4 eV is DD-RSH-CAM's by our DFT code. These values leave out spin–orbit coupling, which narrows the ground state's gap by 0.02 eV. DD-RSH-CAM's share of exact exchange falls from 100% at short range to 9% at long range, which is the inverse of the crystal's electronic permittivity, and is half way between at 0.3 Å. Where a band edge is made of d levels whose shell isn't full, DD-RSH-CAM's gap can be far too wide: by 1 to 3 eV in the monoxides from MnO to NiO (Liu et al., 2020, J. Phys.: Condens. Matter 32, 015502). In our tests it is 0.7 eV too wide in TiO₂, whose shell is empty, and in LiCoO₂, whose cobalt has no moment, it is 6.5 eV where HSE06 gives 4.2.", "The defect is neutral at every Fermi level, with no level found in the gap. No positive state was found to be stable in the gap. No negative state was found to be stable in the gap.", "Counting from the valence-band top, the study from r²SCAN+rVV10's energies, in HSE06's gap of 1.4 eV, has no level in the gap.", "At a charge of 0, it has 6 S at 2.40 Å, where Mo had 6 S at 2.40 Å.", "The remaining notes are on the crystal's structure and ground state.", "The crystal's relaxation began in space group P3m1 with 6 atoms in the primitive cell, and ended within 0.03 Å of the higher symmetry of space group P-6m2.", "At its size, the gap in r²SCAN+rVV10 is typically 20 to 40% too narrow, by our tests, and can be under half the real one."]}, "run_times": {"this_property": ["Our DFT code, r²SCAN DFPT permittivity and Born charges with their ground state (6 atoms, 225 k-points, 4,704-point non-uniform k-mesh for the field's response in a reduced basis): 8.3 min on 16 vCPUs (AMD EPYC).", "Our DFT code, RPA@r²SCAN dielectric matrix at one q-point with its ground state (6 atoms, 9 k-points, 974 empty bands, 150 eV screening cutoff): 15 s on 16 vCPUs (AMD EPYC).", "Our DFT code, DD-RSH-CAM single point, 2 runs (6 atoms, 225 k-points): 38 s each on 16 vCPUs (AMD EPYC).", "Our DFT code, DD-RSH-CAM's screened stand-in single point with band energies (6 atoms, 225 k-points, bands at 1 k-point): 62 s on 16 vCPUs (AMD EPYC).", "Our DFT code, r²SCAN single point, 2 runs (6 atoms): 5 s (98 k-points) and 8 s (432 k-points) on 4 vCPUs (AMD EPYC).", "Our DFT code, r²SCAN single point with band energies, 3 runs (6 atoms, 225 k-points): from 5 s (bands at 17 k-points) to 13 s (bands at 179 k-points) on 4 vCPUs (AMD EPYC), summing to 24 s.", "Our DFT code, HSE06 single point with band energies (6 atoms, 225 k-points, bands at 1 k-point): 37 s on 16 vCPUs (AMD EPYC).", "Our DFT code, HSE06 single point (6 atoms, 225 k-points): 27 s on 16 vCPUs (AMD EPYC).", "Our DFT code, r²SCAN DFPT Γ-point phonons, permittivity and Born charges with their ground state (6 atoms, 225 k-points, 4,704-point non-uniform k-mesh for the field's response in a reduced basis): 7.6 min on 16 vCPUs (AMD EPYC).", "pydefect, finite-size charge corrections, 12 runs: 2 to 3 s each on 4 vCPUs (AMD EPYC), summing to 26 s.", "Its runs, timed or not, include those on the perfect crystal, and the semilocal search for the defect's structures."]}}